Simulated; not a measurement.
{"series": "on bare cubic TaN(100), distorted: a precursor of Al dissociates at its bond to Me", "what_changes": "the rest of the precursor", "about": "These values are gathered from the members' own records, and the series may have further members that aren't given here. A pair of members is compared in the methods that have both. The methods disagree on it if two put it in opposite orders, each by more than any stated margin, and it's otherwise too close to tell if one is within that margin. Signs are counted likewise. A percentage is null where the mean size is within the margin. Agreement between methods doesn't show that they're right.", "quantities": [{"quantity": "the adsorption energy, in eV", "methods_and_checks": ["Plane-wave PAW DFT on slabs in the DFT code, with no zero-point terms. A learned potential proposed the structures, r²SCAN+rVV10 converged them, and any other method is a single point on those. This sort of step missed our check against measurements. Against 10 barriers from the gas to the dissociation of H₂, CH₄ and NH₃ on elemental metals, derived from experiments, r²SCAN+rVV10 was off by 0.34 eV on average (55% of their mean size), and too low in 9. Of 24 differences over 0.3 eV between those cases, r²SCAN+rVV10 had the right sign in 24, and was off by 0.26 eV (35%) on average. Most of the references are for a rigid face, where ours relaxes. That of H₂ on Ru is on the way in from the gas, where ours is a later saddle. No precursor was checked. RPBE has no dispersion term, so can put a state that dispersion binds, as it does a large adsorbed molecule, far too high. The methods' agreement is therefore also counted without it."], "members": [{"member": "AlMe₂(OiPr) monomer", "note": "Its own record lists a doubt. The program warned of one of its states in rev-vdW-DF2 and RPBE.", "r²SCAN+rVV10": -3.35, "rev-vdW-DF2": -2.85, "RPBE": -1.21}, {"member": "AlMe₃ monomer", "note": "Its own record lists a doubt.", "r²SCAN+rVV10": -2.5, "rev-vdW-DF2": -2.02, "RPBE": -0.51}], "agreement": {"margin": 0.03, "all methods but RPBE": {"on_each_member's_sign": {"agree": 2, "disagree": 0}, "on_each_pair's_order": {"agree": 1, "disagree": 0}}, "all methods": {"on_each_member's_sign": {"agree": 2, "disagree": 0}, "on_each_pair's_order": {"agree": 1, "disagree": 0}}, "rev-vdW-DF2 against r²SCAN+rVV10": {"on_each_member's_sign": {"agree": 2, "disagree": 0}, "on_each_pair's_order": {"agree": 1, "disagree": 0}, "mean_difference": 0.49, "mean_absolute_difference_as_percent_of_the_mean_size": 16.8, "mean_absolute_difference_in_changes_between_members_as_percent_of_their_mean_size": 2.4}, "RPBE against r²SCAN+rVV10": {"on_each_member's_sign": {"agree": 2, "disagree": 0}, "on_each_pair's_order": {"agree": 1, "disagree": 0}, "mean_difference": 2.06, "mean_absolute_difference_as_percent_of_the_mean_size": 70.6, "mean_absolute_difference_in_changes_between_members_as_percent_of_their_mean_size": 17.6}}}, {"quantity": "the reaction energy, in eV", "methods_and_checks": ["Plane-wave PAW DFT on slabs in the DFT code, with no zero-point terms. A learned potential proposed the structures, r²SCAN+rVV10 converged them, and any other method is a single point on those. This sort of step missed our check against measurements. Against 10 barriers from the gas to the dissociation of H₂, CH₄ and NH₃ on elemental metals, derived from experiments, r²SCAN+rVV10 was off by 0.34 eV on average (55% of their mean size), and too low in 9. Of 24 differences over 0.3 eV between those cases, r²SCAN+rVV10 had the right sign in 24, and was off by 0.26 eV (35%) on average. Most of the references are for a rigid face, where ours relaxes. That of H₂ on Ru is on the way in from the gas, where ours is a later saddle. No precursor was checked. RPBE has no dispersion term, so can put a state that dispersion binds, as it does a large adsorbed molecule, far too high. The methods' agreement is therefore also counted without it."], "members": [{"member": "AlMe₂(OiPr) monomer", "note": "Its own record lists a doubt. The program warned of one of its states in RPBE.", "r²SCAN+rVV10": -3.04, "rev-vdW-DF2": -2.58, "RPBE": -0.95}, {"member": "AlMe₃ monomer", "note": "Its own record lists a doubt. The program warned of one of its states in RPBE.", "r²SCAN+rVV10": -2.33, "rev-vdW-DF2": -1.81, "RPBE": -0.53}], "agreement": {"margin": 0.03, "all methods but RPBE": {"on_each_member's_sign": {"agree": 2, "disagree": 0}, "on_each_pair's_order": {"agree": 1, "disagree": 0}}, "all methods": {"on_each_member's_sign": {"agree": 2, "disagree": 0}, "on_each_pair's_order": {"agree": 1, "disagree": 0}}, "rev-vdW-DF2 against r²SCAN+rVV10": {"on_each_member's_sign": {"agree": 2, "disagree": 0}, "on_each_pair's_order": {"agree": 1, "disagree": 0}, "mean_difference": 0.49, "mean_absolute_difference_as_percent_of_the_mean_size": 18.2, "mean_absolute_difference_in_changes_between_members_as_percent_of_their_mean_size": 8.5}, "RPBE against r²SCAN+rVV10": {"on_each_member's_sign": {"agree": 2, "disagree": 0}, "on_each_pair's_order": {"agree": 1, "disagree": 0}, "mean_difference": 1.94, "mean_absolute_difference_as_percent_of_the_mean_size": 72.4, "mean_absolute_difference_in_changes_between_members_as_percent_of_their_mean_size": 40.8}}}]}